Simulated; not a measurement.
{"series": "Light impurities in Pd, between the sites", "what_changes": "the guest", "about": "These values are gathered from the members' own records, and the series may have further members that aren't given here. A pair of members is compared in the methods that have both. The methods disagree on it if two put it in opposite orders, each by more than any stated margin, and it's otherwise too close to tell if one is within that margin. Signs are counted likewise. A percentage is null where the mean size is within the margin. Agreement between methods doesn't show that they're right.", "quantities": [{"quantity": "the static solution energy from the guest's element, in eV", "methods_and_checks": [{"for": ["H"], "about": "Calculated in VASP, in an ideal crystal, at r²SCAN's structures, which began from learned potentials' searches. The other methods are single points. A check against measurements of hydrogen in metals met our marks for the heats of solution, solubilities and vacancies' binding or dissociation energies."}, {"for": ["He"], "about": "Calculated in VASP, in an ideal crystal, at r²SCAN's structures, which began from learned potentials' searches. The other methods are single points. A check against measurements of helium in metals had too few cases for a verdict."}, {"for": ["C", "N", "O"], "about": "Calculated in VASP, in an ideal crystal, at r²SCAN's structures, which began from learned potentials' searches. The other methods are single points. A check against measurements of B, C, N or O in metals missed our marks for the heats of solution."}, {"for": ["F", "P", "S", "Cl", "Ar", "Br", "I"], "about": "Calculated in VASP, in an ideal crystal, at r²SCAN's structures, which began from learned potentials' searches. The other methods are single points. We found no sound measurement for this sort of guest and host, so these values are unchecked."}], "members": [{"member": "H", "note": "The guest's element is taken as H₂ gas. Its own record lists a doubt.", "r²SCAN": -0.09, "r²SCAN+rVV10": -0.12, "PBEsol": -0.34, "RPBE": 0.05}, {"member": "He", "note": "The guest's element is taken as He gas. Its own record lists a doubt.", "r²SCAN": 3.68, "r²SCAN+rVV10": 3.71, "PBEsol": 3.83, "RPBE": 3.71}, {"member": "C", "note": "The guest's element is taken as diamond, which is not its standard state. Its own record lists a doubt.", "r²SCAN": 0.39, "r²SCAN+rVV10": 0.42, "PBEsol": 0.36, "RPBE": 0.39}, {"member": "N", "note": "The guest's element is taken as N₂ gas. Its own record lists a doubt.", "r²SCAN": 1.28, "r²SCAN+rVV10": 1.19, "PBEsol": 1.11, "RPBE": 1.66}, {"member": "O", "note": "The guest's element is taken as O₂ gas. Its own record lists a doubt.", "r²SCAN": 0.53, "r²SCAN+rVV10": 0.49, "PBEsol": 0.83, "RPBE": 0.95}, {"member": "F", "note": "The guest's element is taken as F₂ gas. Its own record lists a doubt.", "r²SCAN": 0.95, "r²SCAN+rVV10": 0.99, "PBEsol": 1.7, "RPBE": 1.35}, {"member": "P", "note": "The guest's element is taken as P₂ gas, which is not its standard state. Its own record lists a doubt.", "r²SCAN": -2.23, "r²SCAN+rVV10": -2.32, "PBEsol": -2.2, "RPBE": -1.87}, {"member": "S", "note": "The guest's element is taken as S₂ gas, which is not its standard state. Its own record lists a doubt.", "r²SCAN": -0.48, "r²SCAN+rVV10": -0.58, "PBEsol": -0.56, "RPBE": -0.2}, {"member": "Cl", "note": "The guest's element is taken as Cl₂ gas. Its own record lists a doubt.", "r²SCAN": 3.09, "r²SCAN+rVV10": 3.03, "PBEsol": 3.32, "RPBE": 3.36}, {"member": "Ar", "note": "The guest's element is taken as Ar gas. In its lowest form the guest has taken a host atom's site, and pushed that atom out. Its own record lists a doubt.", "r²SCAN": 8.36, "r²SCAN+rVV10": 8.51, "PBEsol": 9.08, "RPBE": 8.2}, {"member": "Br", "note": "The guest's element is taken as Br₂ gas, which is not its standard state. Its own record lists a doubt.", "r²SCAN": 3.93, "r²SCAN+rVV10": 3.9, "PBEsol": 4.19, "RPBE": 4.02}, {"member": "I", "note": "The guest's element is taken as I₂ gas, which is not its standard state. Its own record lists a doubt.", "r²SCAN": 4.17, "r²SCAN+rVV10": 4.13, "PBEsol": 4.48, "RPBE": 4.13}], "agreement": {"margin": 0.03, "all methods": {"on_each_member's_sign": {"agree": 11, "disagree": 1}, "on_each_pair's_order": {"agree": 65, "disagree": 1}}, "r²SCAN+rVV10 against r²SCAN": {"on_each_member's_sign": {"agree": 12, "disagree": 0}, "on_each_pair's_order": {"agree": 66, "disagree": 0}, "mean_difference": -0.0192, "mean_absolute_difference_as_percent_of_the_mean_size": 2.5, "mean_absolute_difference_in_changes_between_members_as_percent_of_their_mean_size": 2.5}, "PBEsol against r²SCAN": {"on_each_member's_sign": {"agree": 12, "disagree": 0}, "on_each_pair's_order": {"agree": 65, "disagree": 1}, "mean_difference": 0.185, "mean_absolute_difference_as_percent_of_the_mean_size": 11.2, "mean_absolute_difference_in_changes_between_members_as_percent_of_their_mean_size": 11.5}, "RPBE against r²SCAN": {"on_each_member's_sign": {"agree": 11, "disagree": 1}, "on_each_pair's_order": {"agree": 66, "disagree": 0}, "mean_difference": 0.181, "mean_absolute_difference_as_percent_of_the_mean_size": 8.8, "mean_absolute_difference_in_changes_between_members_as_percent_of_their_mean_size": 7.3}}}, {"quantity": "the static migration barrier in the easiest direction, in eV", "methods_and_checks": [{"for": ["H"], "about": "Calculated in VASP, in an ideal crystal, at r²SCAN's structures, which began from learned potentials' searches. The other methods are single points. A check against measurements of hydrogen in metals missed our marks for the activation energies."}, {"for": ["He", "F", "P", "S", "Cl", "Ar", "Br", "I"], "about": "Calculated in VASP, in an ideal crystal, at r²SCAN's structures, which began from learned potentials' searches. The other methods are single points. We found no sound measurement for this sort of guest and host, so these values are unchecked."}, {"for": ["C", "N", "O"], "about": "Calculated in VASP, in an ideal crystal, at r²SCAN's structures, which began from learned potentials' searches. The other methods are single points. A check against measurements of B, C, N or O in metals missed our marks for the diffusivities."}], "members": [{"member": "H", "note": "Its own record lists a doubt.", "r²SCAN": 0.12, "r²SCAN+rVV10": 0.14, "PBEsol": 0.27, "RPBE": 0.13}, {"member": "He", "note": "With vacancies in equilibrium, r²SCAN has only about 10^-10 of the guests as interstitials at 400 °C. Its own record lists a doubt.", "r²SCAN": 0.09, "r²SCAN+rVV10": 0.12, "PBEsol": 0.11, "RPBE": 0.11}, {"member": "C", "note": "Its own record lists a doubt.", "r²SCAN": 1.24, "r²SCAN+rVV10": 1.26, "PBEsol": 1.37, "RPBE": 1.16}, {"member": "N", "note": "Its own record lists a doubt.", "r²SCAN": 0.98, "r²SCAN+rVV10": 0.99, "PBEsol": 1.09, "RPBE": 0.89}, {"member": "O", "note": "Its own record lists a doubt.", "r²SCAN": 0.78, "r²SCAN+rVV10": 0.78, "PBEsol": 0.83, "RPBE": 0.68}, {"member": "F", "note": "With vacancies in equilibrium, r²SCAN has only about 10^-10 of the guests as interstitials at 400 °C. Its own record lists a doubt.", "r²SCAN": 0.25, "r²SCAN+rVV10": 0.25, "PBEsol": 0.33, "RPBE": 0.21}, {"member": "P", "note": "Its own record lists a doubt.", "r²SCAN": 1.38, "r²SCAN+rVV10": 1.41, "PBEsol": 1.51, "RPBE": 1.27}, {"member": "S", "note": "With vacancies in equilibrium, r²SCAN has only about 10^-3 of the guests as interstitials at 400 °C. Its own record lists a doubt.", "r²SCAN": 1.1, "r²SCAN+rVV10": 1.13, "PBEsol": 1.27, "RPBE": 1.03}, {"member": "Cl", "note": "With vacancies in equilibrium, r²SCAN has only about 10^-16 of the guests as interstitials at 400 °C. Its own record lists a doubt.", "r²SCAN": 0.37, "r²SCAN+rVV10": 0.41, "PBEsol": 0.56, "RPBE": 0.31}, {"member": "Ar", "note": "In its lowest form the guest has taken a host atom's site, and pushed that atom out. With vacancies in equilibrium, r²SCAN has only about 10^-27 of the guests as interstitials at 400 °C. Its own record lists a doubt.", "r²SCAN+rVV10": 0.15, "PBEsol": 0.06, "RPBE": 0.36}, {"member": "Br", "note": "With vacancies in equilibrium, r²SCAN has only about 10^-23 of the guests as interstitials at 400 °C. Its own record lists a doubt.", "r²SCAN": 0.43, "r²SCAN+rVV10": 0.46, "PBEsol": 0.56, "RPBE": 0.38}, {"member": "I", "note": "With vacancies in equilibrium, r²SCAN has only about 10^-27 of the guests as interstitials at 400 °C. Its own record lists a doubt.", "r²SCAN": 0.54, "r²SCAN+rVV10": 0.55, "PBEsol": 0.59, "RPBE": 0.51}]}, {"quantity": "log₁₀ of a lone interstitial's diffusivity in m²/s, in the fastest direction at 400 °C, by transition-state theory with the guest's own vibrations", "methods_and_checks": [{"for": ["H"], "about": "Calculated in VASP, in an ideal crystal, at r²SCAN's structures, which began from learned potentials' searches. The other methods are single points. A check against measurements of hydrogen in metals missed our marks for the activation energies."}, {"for": ["He", "F", "P", "S", "Cl", "Ar", "Br", "I"], "about": "Calculated in VASP, in an ideal crystal, at r²SCAN's structures, which began from learned potentials' searches. The other methods are single points. We found no sound measurement for this sort of guest and host, so these values are unchecked."}, {"for": ["C", "N", "O"], "about": "Calculated in VASP, in an ideal crystal, at r²SCAN's structures, which began from learned potentials' searches. The other methods are single points. A check against measurements of B, C, N or O in metals missed our marks for the diffusivities."}], "members": [{"member": "H", "note": "Its own record lists a doubt.", "r²SCAN": -8.6, "r²SCAN+rVV10": -8.8, "PBEsol": -9.8, "RPBE": -8.7}, {"member": "He", "note": "With vacancies in equilibrium, r²SCAN has only about 10^-10 of the guests as interstitials at 400 °C. Its own record lists a doubt.", "r²SCAN": -8.0, "r²SCAN+rVV10": -8.0, "PBEsol": -8.0, "RPBE": -8.0}, {"member": "C", "note": "Its own record lists a doubt.", "r²SCAN": -15.5, "r²SCAN+rVV10": -15.7, "PBEsol": -16.5, "RPBE": -14.9}, {"member": "N", "note": "Its own record lists a doubt.", "r²SCAN": -13.9, "r²SCAN+rVV10": -13.9, "PBEsol": -14.6, "RPBE": -13.1}, {"member": "O", "note": "Its own record lists a doubt.", "r²SCAN": -12.1, "r²SCAN+rVV10": -12.1, "PBEsol": -12.5, "RPBE": -11.4}, {"member": "F", "note": "With vacancies in equilibrium, r²SCAN has only about 10^-10 of the guests as interstitials at 400 °C. Its own record lists a doubt.", "r²SCAN": -8.0, "r²SCAN+rVV10": -8.0, "PBEsol": -8.5, "RPBE": -7.7}, {"member": "P", "note": "Its own record lists a doubt.", "r²SCAN": -15.9, "r²SCAN+rVV10": -16.2, "PBEsol": -16.9, "RPBE": -15.1}, {"member": "S", "note": "With vacancies in equilibrium, r²SCAN has only about 10^-3 of the guests as interstitials at 400 °C. Its own record lists a doubt.", "r²SCAN": -14.4, "r²SCAN+rVV10": -14.6, "PBEsol": -15.6, "RPBE": -13.8}, {"member": "Cl", "note": "With vacancies in equilibrium, r²SCAN has only about 10^-16 of the guests as interstitials at 400 °C. Its own record lists a doubt.", "r²SCAN": -9.1, "r²SCAN+rVV10": -9.3, "PBEsol": -10.5, "RPBE": -8.6}, {"member": "Ar", "note": "In its lowest form the guest has taken a host atom's site, and pushed that atom out. With vacancies in equilibrium, r²SCAN has only about 10^-27 of the guests as interstitials at 400 °C. Its own record lists a doubt.", "r²SCAN+rVV10": -9.0, "PBEsol": -7.7, "RPBE": -10.3}, {"member": "Br", "note": "With vacancies in equilibrium, r²SCAN has only about 10^-23 of the guests as interstitials at 400 °C. Its own record lists a doubt.", "r²SCAN": -9.0, "r²SCAN+rVV10": -9.2, "PBEsol": -10.2, "RPBE": -8.8}, {"member": "I", "note": "With vacancies in equilibrium, r²SCAN has only about 10^-27 of the guests as interstitials at 400 °C. Its own record lists a doubt.", "r²SCAN": -10.0, "r²SCAN+rVV10": -10.1, "PBEsol": -10.5, "RPBE": -9.8}]}]}